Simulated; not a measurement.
{"formula": "KIrCl6", "space_group": "C2/c", "property": "altermagnetism and spin splitting", "method": {"name": "r²SCAN+rVV10", "program": "dft", "known_error": "Its classing of a given order agreed with a second analysis for all 137 antiferromagnets in our tests, so it is as sure as the calculated order and structure."}, "notes": ["The values leave out spin–orbit coupling.", "The remaining notes are on the crystal's structure and ground state.", "The ground state's band edges weren't searched for again with spin–orbit coupling, so its gap with that may be too wide. The ground state's two gaps alone don't show whether spin–orbit coupling has inverted the bands.", "Without a U, the gap in r²SCAN+rVV10 of a compound with moments on an open d shell can be several times too narrow.", "The magnetic orders were compared without spin–orbit coupling, which is strong on Ir, and can change which is lowest.", "r²SCAN+rVV10 can choose the wrong magnetic order, or give one to a crystal that really has none."], "caution": "The crystal's structure or ground state is in some doubt; see the notes after the results.", "values": {"is_altermagnet": false, "largest_spin_moment_within_a_sphere_μB": 0.85, "best_other_order_less_best_altermagnet_meV_per_magnetic_atom": -24}, "structure": {"cell": {"a": 9.379, "b": 8.032, "c": 11.067, "beta": 97.95}, "sites": [["K", "4e", 0, 0.4943, 0.25], ["Ir", "4c", 0.25, 0.25, 0], ["Cl", "8f", 0.0244, 0.1739, 0.9154], ["Cl", "8f", 0.1792, 0.4753, 0.5151], ["Cl", "8f", 0.1921, 0.1896, 0.193]], "relaxed_in": "r²SCAN+rVV10", "starting_structure": "a calculated one from the Alexandria database"}, "ground_state": {"method": "r²SCAN+rVV10", "program": "dft", "energy_above_hull_meV_per_atom": 23, "magnetic_order": "antiferromagnetic"}, "notes_on_the_results": {"notes": ["In the calculated order, spins are opposed in all of the Ir–Ir pairs at 6.17 Å and in all at 6.74 Å. The real crystal's pattern can be another.", "It isn't an altermagnet, since a translation takes one spin's atoms to the other's, which makes the two spins' bands the same at every k-point. Of the orders that were searched, the best altermagnet lies 24 meV per Ir higher. That compares the best order of each sort on the structure and k-points of the search's rougher runs, and so leaves out what each gains by relaxing.", "The remaining notes are on the crystal's structure and ground state.", "By the formula's charges, its Ir has four 5d electrons, and in an octahedron spin–orbit coupling usually leaves such an ion with no moment (J = 0). So the real crystal may well have no moments on Ir, and no order of them. In our tests K₂OsBr₆ and Ba₂YIrO₆ kept their moments even with the coupling, though both are really non-magnetic (Warzanowski et al., doi:10.1103/PhysRevB.108.125120, 2023; and Hammerath et al., arXiv:1707.06027, 2017)."]}}